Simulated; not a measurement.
{"formula": "CrMn3Pd12", "space_group": "P4/mmm", "property": "magnetic ground state among collinear orders", "method": {"name": "r²SCAN", "program": "dft", "known_error": "On metals of V to Ni other than oxides and halides in our tests, it told rightly whether a magnet has a net moment or is an antiferromagnet in 82 of 96, made strong magnets' net moments 14% too large on average, and gave moments to 13 of 22 that have no magnetic order. Its competing phases and elements may have used any of our builds. Put on one zero, their energies agreed within 0.13 meV per atom in nine of ten, but about one magnetic run in fifty ended in another state."}, "notes": ["The moments are spins alone, and a site's is that within a sphere whose radius is about 0.4 of its atom's shortest bond.", "A label such as Mn1 counts that element's sites, in the structure's order.", "r²SCAN puts the magnetic metals Cr, Fe and Co too low in energy beside many of their compounds, so one that has been made can seem unstable, most of all where that element is among its competing phases.", "Plain r²SCAN's moments in the antiferromagnetic metals that we tested were about right where the measured ones are large, but 1 to 2 μB too high where those are about 2 μB or less. Plain r²SCAN also gives moments, small or large, to many metals that have no magnetic order."], "caution": "Some of these results are doubtful; see the notes after them.", "structure": {"cell": {"a": 3.9, "c": 15.621}, "sites": [["Cr", "1a", 0, 0, 0], ["Mn", "1b", 0, 0, 0.5], ["Mn", "2g", 0, 0, 0.2506], ["Pd", "1c", 0.5, 0.5, 0], ["Pd", "1d", 0.5, 0.5, 0.5], ["Pd", "2h", 0.5, 0.5, 0.2493], ["Pd", "4i", 0, 0.5, 0.1243], ["Pd", "4i", 0, 0.5, 0.3746]], "relaxed_in": "r²SCAN", "starting_structure": "a calculated one from the Alexandria database"}, "values": {"magnetic_order": "antiferromagnetic", "kind_of_order_is_decided_in_this_method": false, "net_moment_μB_per_formula_unit": 0.0, "site_moments_μB": {"Cr": [3.43, -3.43], "Mn1": [4.2, -4.2], "Mn2": [4.22, -4.22]}, "list_of_orders": [{"order": "the ground state's order (spins opposed in none of the Mn1–Mn2 pairs at 3.89 Å, all of the Cr–Mn2 pairs at 3.89 Å and all of the Cr–Cr pairs at 3.90 Å)", "energy_meV_per_magnetic_atom": -36}, {"order": "Cr opposed to Mn (spins opposed in none of the Mn1–Mn2 pairs at 3.89 Å, all of the Cr–Mn2 pairs at 3.89 Å and none of the Cr–Cr pairs at 3.90 Å)", "energy_meV_per_magnetic_atom": -33}, {"order": "spins opposed in none of the Mn1–Mn2 pairs at 3.89 Å, none of the Cr–Mn2 pairs at 3.89 Å and half of the Cr–Cr pairs at 3.90 Å", "energy_meV_per_magnetic_atom": -2.9}, {"order": "spins opposed in all of the Mn1–Mn2 pairs at 3.89 Å, none of the Cr–Mn2 pairs at 3.89 Å and half of the Cr–Cr pairs at 3.90 Å", "energy_meV_per_magnetic_atom": -2.5}, {"order": "parallel spins", "energy_meV_per_magnetic_atom": 0}]}, "ground_state": {"method": "r²SCAN", "program": "dft", "energy_above_hull_meV_per_atom": 8}, "notes_on_the_results": {"notes": ["By their coarse meshes of k-points, the list's energies can be several meV off.", "The magnetic order is undecided, since the lowest states are too close to rank with confidence. One of them has a net moment of 11.6 μB per formula unit, and the values are for another. Spins are opposed in all of the Cr–Cr pairs at 3.90 Å and in all of the Mn1–Mn1 pairs at 3.90 Å.", "This is the lowest state found from 13 collinear starts. The list's distances and energies, per Cr or Mn atom, are from rougher runs with fewer k-points, on the structure relaxed from parallel spins. With the two compared states relaxed and with the full k-points, this state lies 37 meV per Cr or Mn atom below parallel spins. The list leaves out further states, from −1.9 up."]}}